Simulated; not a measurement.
{"formula": "Pb3O2(SeO3)", "space_group": "Cmc2_1", "property": "Bader charges", "method": {"name": "r²SCAN+rVV10, with Bader's analysis of the density", "program": "our DFT code", "known_error": "In our tests on over 100 crystals, our DFT code's and VASP's mean charges of an element differed by 0.01 e in the median, and by about 0.3 e at most, in perchlorates, where our DFT code's match a calculation with all the electrons."}, "notes": ["A Bader charge is not an oxidation state: in a salt it's usually smaller, and in an alloy it also counts how the atoms share the space.", "Our own script averages the atoms' charges, and gives any maximum of the density on a bond between two like atoms of a non-metal or metalloid to those atoms.", "The values leave out spin–orbit coupling.", "The remaining notes are on the crystal's structure and ground state.", "The gap in r²SCAN+rVV10 is typically 20 to 30% too narrow, by our tests.", "With spin–orbit coupling a gap in r²SCAN+rVV10 is usually too narrow, so it needn't be nearer the real one than the gap without."], "structure": {"cell": {"a": 10.523, "b": 10.64, "c": 5.728}, "sites": [["Pb", "4a", 0, 0.1182, 0], ["Pb", "8b", 0.2469, 0.1146, 0.4993], ["Se", "4a", 0, 0.3721, 0.5542], ["O", "4a", 0, 0.2198, 0.4664], ["O", "8b", 0.1284, 0.4308, 0.4063], ["O", "8b", 0.134, 0.0026, 0.2364]], "relaxed_in": "r²SCAN+rVV10", "starting_structure": "a measured one from the Crystallography Open Database"}, "values": {"mean_charges_e": {"Pb": 1.32, "Se": 1.98, "O": -1.19}, "mean_basin_volumes_Å3": {"Pb": 24.8, "Se": 15.3, "O": 14.1}}, "ground_state": {"method": "r²SCAN+rVV10", "program": "our DFT code", "energy_above_hull_meV_per_atom": 0, "magnetic_order": "none"}, "run_times": {"this_property": ["Our DFT code, r²SCAN+rVV10 single point with Bader charges (18 atoms, 128 k-points): 17 s on 16 vCPUs (AMD EPYC)."]}}